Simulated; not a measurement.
{"formula": "C12H16CoN2O8", "space_group": "Imm2", "property": "magnetic ground state among collinear orders", "method": {"name": "r²SCAN+rVV10", "program": "dft", "known_error": "On insulators without a U in our tests, it told rightly whether a magnet has a net moment or is an antiferromagnet in 124 of 135, missed measured ordered moments by 0.4 μB on average, and gave an order to 9 of 22 that really have none. Its competing phases and elements may have used one too. Put on one zero, their energies agreed within 0.13 meV per atom in nine of ten, but about one magnetic run in fifty ended in another state."}, "notes": ["The moments are spins alone, and a site's is that within a sphere whose radius is about 0.4 of its atom's shortest bond.", "A label such as N1 counts that element's sites, in the structure's order.", "Without a U, the gap in r²SCAN+rVV10 of a compound with moments on an open d shell can be several times too narrow."], "caution": "Some of these results are doubtful; see the notes after them.", "values": {"magnetic_order": "antiferromagnetic", "kind_of_order_is_decided_in_this_method": true, "net_moment_μB_per_formula_unit": 0.0, "site_moments_μB": {"N1": [0.04, -0.04], "N2": [0.04, -0.04], "Co": [2.62, -2.62]}, "list_of_orders": [{"order": "the ground state's order (spins opposed in all of the Co–Co pairs at 7.12 Å and half at 7.76 Å)", "energy_meV_per_magnetic_atom": -3.1}, {"order": "parallel spins", "energy_meV_per_magnetic_atom": 0}, {"order": "spins opposed in none of the Co–Co pairs at 7.12 Å and half at 7.76 Å", "energy_meV_per_magnetic_atom": 0.0}, {"order": "spins opposed in none of the Co–Co pairs at 7.12 Å and all at 7.76 Å", "energy_meV_per_magnetic_atom": 0.1}]}, "structure": {"cell": {"a": 9.365, "b": 10.174, "c": 7.109}, "sites": [["N", "2a", 0, 0, -0.012], ["N", "2a", 0, 0, 0.381], ["H", "4c", 0.2205, 0, 0.0072], ["H", "4c", 0.2215, 0, 0.3593], ["H", "4d", 0, 0.2572, 0.3971], ["H", "4d", 0, 0.3777, 0.695], ["H", "8e", 0.1454, 0.2106, 0.7952], ["H", "8e", 0.2378, 0.1594, 0.6172], ["Co", "2a", 0, 0, 0.6846], ["C", "4c", 0.1217, 0, 0.0866], ["C", "4c", 0.1219, 0, 0.2818], ["C", "4d", 0, 0.3509, 0.0479], ["C", "4d", 0, 0.3637, 0.3955], ["C", "4d", 0, 0.4313, 0.2251], ["C", "4d", 0, 0.4318, 0.5644], ["O", "8e", 0.1192, 0.3181, 0.9801], ["O", "8e", 0.1518, 0.1443, 0.6949]], "relaxed_in": "r²SCAN+rVV10", "starting_structure": "a measured one from the Crystallography Open Database"}, "ground_state": {"method": "r²SCAN+rVV10", "program": "dft", "energy_above_hull_meV_per_atom": 151}, "notes_on_the_results": {"notes": ["By their coarse meshes of k-points, the list's energies can be several meV off.", "Spins are opposed in all of the Co–Co pairs at 7.11 Å and in half at 7.77 Å. The spins form alternating (101) layers, 5.7 Å apart. With its spins parallel, the net moment is 3.00 μB per formula unit, which counts the spin outside the spheres too.", "This is the lowest state found from five collinear starts. The list's distances and energies, per Co, are from rougher runs with fewer k-points, on the structure to which parallel spins first relaxed. With the two compared states relaxed and with the full k-points, this state lies 2.8 meV per Co below parallel spins. The list leaves out the state without moments, which lies at +1580.", "Parallel spins gain 5.8 meV per Co by a distortion that changes the crystal's symmetry, to which an opposed order led, and the comparison allows for that.", "In its magnetic order, a distortion strains the crystal by up to 0.4% and shifts atoms by up to 0.01 Å, which is averaged out in the structure that is given."]}}